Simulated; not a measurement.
{"formula": "K2MgCl3F", "space_group": "Immm", "property": "band gap", "method": {"name": "HSE06, without phonons or spin–orbit coupling, but for the values that name the coupling", "program": "dft"}, "structure": {"cell": {"a": 3.945, "b": 5.024, "c": 16.225}, "sites": [["K", "4i", 0, 0, 0.3514], ["Mg", "2a", 0, 0, 0], ["Cl", "2d", 0.5, 0, 0.5], ["Cl", "4i", 0, 0, 0.1583], ["F", "2b", 0, 0.5, 0.5]], "relaxed_in": "r²SCAN", "starting_structure": "a calculated one from the Alexandria database"}, "values": {"band_gap_eV": 6.65, "gap_type": "direct", "valence_top_at": "Γ", "conduction_bottom_at": "Γ", "least_direct_gap_eV": 6.65, "band_gap_with_spin_orbit_eV": 6.65}, "ground_state": {"method": "r²SCAN", "program": "dft", "energy_above_hull_meV_per_atom": 37, "band_gap_eV": 6.0, "magnetic_order": "none"}, "notes_on_the_results": {"notes": ["Spin–orbit coupling doesn't change the gap in r²SCAN on this structure, and so is taken not to change HSE06's."], "on_the_method": {"known_error": "In our tests on 19 halides to which it gave over 6 eV, HSE06 was 2 eV narrower than the measured gap on average."}}, "run_times": {"this_property": ["HSE06 single point with band energies (7 atoms, 40 k-points, bands at 4 k-points): 10 s on 16 vCPUs (Intel Xeon).", "r²SCAN+SOC single point with band energies (7 atoms, 64 k-points, with a search for the band edges over many further k-points): 10 s on 16 vCPUs (Intel Xeon).", "Together these used 5.3 vCPU-minutes.", "Of these, the runs added for a study of the band edges with spin–orbit coupling (methods run: r²SCAN+SOC) used 2.7 vCPU-minutes.", "A calculation may also rest on runs that weren't added for it."]}}